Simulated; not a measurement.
{"formula": "Ag4SF3", "space_group": "P2/c", "property": "relaxed structure and formation energy", "method": {"name": "r²SCAN", "program": "dft", "known_error": "On oxides and halides in our tests, it missed measured formation enthalpies by 0.07 eV per atom and volumes by 1% on average. Its competing phases and elements may have used any of our builds. Put on one zero, their energies agreed within 0.13 meV per atom in nine of ten, but about one magnetic run in fifty ended in another state."}, "notes": ["The hull is built from a list of measured and predicted phases of these elements, in the same method. Most of those were relaxed by a learned potential and then loosely by DFT, which in a few left the potential's cell as it was.", "In our tests the cohesive energies of 22 transition metals missed by 0.4 eV per atom on average, and a compound carries its elements' errors in proportion.", "The states at the Fermi level are averaged over about 0.1 eV.", "A label such as Ag1 counts that element's sites, in the structure's order.", "The formation energy is relative to fcc Ag, orthorhombic S₈ and F₂ molecules.", "Our list of phases has no other structure of this formula, so none was compared."], "values": {"formation_energy_eV_per_atom": -0.892, "energy_above_hull_meV_per_atom": 39, "cohesive_energy_eV_per_atom": 3.03, "band_gap_eV": 0.0, "states_at_fermi_level_per_eV_per_atom": 0.45, "unenhanced_sommerfeld_coefficient_mJ_per_K2_per_mol_of_atoms": 1.06, "density_g_per_cm3": 7.1, "volume_Å3_per_atom": 15.23, "magnetic_order": "none", "dimensions_of_bonding": 3, "is_polar": false, "nearest_neighbours_Å": {"Ag–F": 2.37, "Ag–S": 2.5}, "neighbours": {"Ag1": "5 F at 2.40 to 2.49 Å, 1 S at 2.50 Å and 4 Ag at 3.10 to 3.30 Å [AgF₅S octahedron, uneven bonds, angles 79 to 103°]", "Ag2": "4 F at 2.37 to 2.70 Å, 2 S at 2.52 and 2.60 Å and 4 Ag at 3.13 to 3.30 Å [AgF₄S₂ octahedron, uneven bonds, angles 79 to 108°]", "S": "6 Ag (2 at 2.50, 2 at 2.52 and 2 at 2.60 Å)", "F1": "6 Ag (2 at 2.42, 2 at 2.49 and 2 at 2.51 Å)", "F2": "6 Ag (2 at 2.40, 2 at 2.49 and 2 at 2.63 Å)", "F3": "6 Ag (2 at 2.37, 2 at 2.44 and 2 at 2.70 Å)"}, "lowest_mixture_of_other_formulas": [{"formula": "Ag3SF2", "space_group": "Immm", "share_of_atoms": 0.682, "formation_energy_eV_per_atom": -0.845, "structure_is_from": "Alexandria"}, {"formula": "Ag2F", "space_group": "P-3m1", "share_of_atoms": 0.239, "formation_energy_eV_per_atom": -0.847, "structure_is_from": "the Materials Project"}, {"formula": "SF6", "space_group": "P-3m1", "share_of_atoms": 0.08, "formation_energy_eV_per_atom": -1.915, "structure_is_from": "the Materials Project"}], "energy_above_that_mixture_meV_per_atom": 39}, "structure": {"cell": {"a": 5.493, "b": 7.523, "c": 6.315, "beta": 110.99}, "sites": [["Ag", "4g", 0.2251, 0.128, 0.4841], ["Ag", "4g", 0.2799, 0.3627, 1.0099], ["S", "2e", 0, 0.388, 0.25], ["F", "2e", 0, 0.8686, 0.25], ["F", "2f", 0.5, 0.0818, 0.25], ["F", "2f", 0.5, 0.6555, 0.25]], "relaxed_in": "r²SCAN", "before_relaxation": {"source": "a calculated one from the Alexandria database", "space_group": "P2/c", "cell": {"a": 5.922, "b": 7.505, "c": 6.202, "beta": 108.06}, "sites": [["Ag", "4g", 0.2382, 0.1359, 0.487], ["Ag", "4g", 0.2581, 0.3628, 0.9955], ["S", "2e", 0, 0.3774, 0.25], ["F", "2e", 0, 0.8801, 0.25], ["F", "2f", 0.5, 0.0642, 0.25], ["F", "2f", 0.5, 0.6317, 0.25]]}}, "notes_on_the_results": {"notes": ["DFT reaches this structure both by itself and after a learned potential has taken the relaxation's first steps. No distortion of lower symmetry was looked for, except any that an order of spins or orbitals brings, so the crystal may be unstable against one.", "Through its 1 S and 5 F, Ag1 shares edges with 12 Ag, and corners with 6 Ag (Ag–F/S–Ag 164 to 179°). Through its 2 S and 4 F, Ag2 shares edges with 12 Ag, and corners with 6 Ag (Ag–F/S–Ag 167 to 174°).", "No lower state came from starting with parallel or opposed spins."]}, "run_times": {"relaxation_and_ground_state": ["The learned potential PET-MAD, first guess at the structure, which DFT may not use (16 atoms): 12 s on 4 vCPUs (Intel Xeon).", "r²SCAN single point, 5 runs (16 atoms): from 10 s (144 k-points, light settings) to 39 s (45 k-points, spin-polarised) on 4 vCPUs, summing to 1.9 min.", "r²SCAN single point, 15 runs: from 6 s (16 atoms, 168 k-points, light settings) to 51 s (32 atoms, 72 k-points, spin-polarised, light settings) on 16 vCPUs, summing to 4.3 min.", "r²SCAN relaxation, 4 runs (16 atoms): from 7 s (60 k-points, 6 steps) to 79 s (168 k-points, 6 steps) on 16 vCPUs, summing to 2.0 min.", "r²SCAN single point with band energies (16 atoms, 180 k-points, bands at 303 k-points): 16 s on 16 vCPUs (AMD EPYC).", "Together these used 1.9 vCPU-hours."]}}